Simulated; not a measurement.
{"formula": "InGaF4", "space_group": "C2/c", "property": "Seebeck coefficient against doping and temperature", "of": {"carriers": "electrons"}, "method": {"name": "Boltzmann equation at a constant relaxation time, on HSE06's bands with spin–orbit coupling, as our own script fitted them to its levels and r²SCAN's", "program": "The DFT code and BoltzTraP2 26.3.1", "known_error": "In our only tests with gaps over 1 eV in r²SCAN, on three oxides and TiCoSb, whose gaps reach 2.2 eV, it fell short of all 14 measured coefficients, typically by a third."}, "notes": ["BoltzTraP2 interpolated the bands from 426 k-points that symmetry leaves distinct, and misses further points near the edges by about 1 meV.", "Each mass is that of one parabolic band with as many electrons and the same conductivity or Seebeck coefficient.", "The values without an axis are for grains of all orientations side by side. In so low a symmetry the axes are the conductivity's principal ones, which are found anew at each doping and temperature.", "While one sign of carrier conducts, the coefficient depends on how the relaxation time changes with energy, and not on its length. The second set of values has scattering in proportion to the density of states, which in doped crystals missed measurements by more, nearly always falling short, and sometimes had the wrong sign.", "Doping only moves the Fermi level in the static crystal's bands, which is crude at 10²¹ per cm³. Phonon drag and polarons are left out, and whether the crystal can be so doped or so heated isn't calculated.", "The remaining notes are on the crystal's structure and ground state.", "The gap of a halide in r²SCAN is typically 25 to 35% too narrow, by our tests."], "caution": "Some of these results are doubtful; see the notes after them.", "structure": {"cell": {"a": 13.333, "b": 5.036, "c": 5.349, "beta": 108.03}, "sites": [["In", "4e", 0, 0.2327, 0.25], ["Ga", "4c", 0.25, 0.25, 0], ["F", "8f", 0.1131, 0.3744, 0.9171], ["F", "8f", 0.2107, 0.0458, 0.6795]], "relaxed_in": "r²SCAN", "starting_structure": "a calculated one from the Open Quantum Materials Database"}, "values": {"net_doping_per_cm3": [1e+18, 1e+19, 1e+20, 1e+21], "seebeck_coefficient_microvolt_per_K": {"300 K": [-410, -219, -73, -54], "600 K": [-515, -320, -159, -93], "900 K": [-607, -411, -237, -124]}, "seebeck_coefficient_with_scattering_by_density_of_states_microvolt_per_K": {"300 K": [-362, -176, -44, -18], "600 K": [-450, -255, -81, -9], "900 K": [-506, -310, -126, -24]}, "seebeck_coefficient_by_axis_microvolt_per_K": {"best conducting": {"300 K": [-409, -218, -71, -59], "600 K": [-503, -308, -169, -102], "900 K": [-620, -425, -252, -138]}, "second": {"300 K": [-411, -220, -74, -63], "600 K": [-520, -326, -150, -102], "900 K": [-625, -430, -258, -132]}, "third": {"300 K": [-411, -220, -75, -28], "600 K": [-522, -328, -159, -54], "900 K": [-572, -376, -194, -78]}}, "conductivity_over_relaxation_time_1e18_per_ohm_m_s": {"300 K": [0.053, 0.53, 5.1, 37], "600 K": [0.051, 0.51, 4.8, 36], "900 K": [0.046, 0.46, 4.3, 34]}, "conductivity_over_relaxation_time_by_axis_1e18_per_ohm_m_s": {"best conducting": {"300 K": [0.058, 0.58, 5.5, 45], "600 K": [0.054, 0.53, 4.9, 43], "900 K": [0.048, 0.48, 4.6, 42]}, "second": {"300 K": [0.052, 0.52, 5.1, 44], "600 K": [0.051, 0.5, 4.9, 43], "900 K": [0.047, 0.47, 4.6, 41]}, "third": {"300 K": [0.05, 0.49, 4.8, 22], "600 K": [0.049, 0.48, 4.7, 21], "900 K": [0.043, 0.43, 3.8, 19]}}, "fermi_level_above_the_conduction_band_bottom_eV": {"300 K": [-0.06, 0.01, 0.14, 0.37], "600 K": [-0.17, -0.05, 0.12, 0.36], "900 K": [-0.32, -0.14, 0.06, 0.34]}, "conductivity_mass_in_electron_masses": {"300 K": [0.53, 0.53, 0.55, 0.76], "600 K": [0.55, 0.56, 0.59, 0.79], "900 K": [0.61, 0.62, 0.65, 0.82]}, "seebeck_mass_in_electron_masses": {"300 K": [0.52, 0.52, 0.54, 1.8], "600 K": [0.59, 0.6, 0.72, 1.6], "900 K": [0.8, 0.82, 0.95, 1.6]}, "highest_power_factor_over_relaxation_time_1e10_W_per_m_K2_s": {"300 K": 12, "600 K": 31, "900 K": 53}, "doping_at_that_power_factor_per_cm3": {"300 K": 7e+20, "600 K": 9e+20, "900 K": 1e+21}, "seebeck_coefficient_at_that_power_factor_microvolt_per_K": {"300 K": -65, "600 K": -99, "900 K": -124}, "with_a_coefficient_of_at_least_100_microvolt_per_K": {"highest_power_factor_over_relaxation_time_1e10_W_per_m_K2_s": {"300 K": 3.0, "600 K": 31}, "doping_at_that_power_factor_per_cm3": {"300 K": 4e+19, "600 K": 8e+20}, "seebeck_coefficient_at_that_power_factor_microvolt_per_K": {"300 K": -128, "600 K": -101}}, "gap_of_these_bands_eV": 2.86}, "ground_state": {"method": "r²SCAN", "program": "dft", "energy_above_hull_meV_per_atom": 0, "magnetic_order": "none"}, "notes_on_the_results": {"notes": ["The bands are r²SCAN's, corrected by a fit to HSE06's own levels at 42 k-points. Near the edges the fit misses a point that is left out of it by about 1 meV, on average.", "The bands have a gap of 2.86 eV, against a gap of 2.31 eV in r²SCAN with spin–orbit coupling.", "Within 0.3 eV of their bottom, the conduction bands have minima at the zone-boundary point k = (1, 0, 0) (one valley) and at a point near k = (0.45, 0.52, −0.39) (4 valleys, 0.29 eV higher). Here k is in the reciprocal axes of the conventional cell. Valleys with a barrier of under 15 meV between them count as one.", "The highest power factor is sought among the dopings of 10¹⁷ to 10²¹ per cm³ that give the coefficient the carriers' own sign, and leave the Fermi level within 0.5 eV of the gap. At 900 K it is still rising at one of those limits. At 300 and 600 K its coefficient is under 100 μV/K in size, so the carriers' own conduction of heat would leave a poor thermoelectric."]}, "run_times": {"this_property": ["r²SCAN+SOC single point with band energies, 7 runs (12 atoms, 60 k-points): from 10 s (bands at 12 k-points) to 30 s (bands at 108 k-points) on 16 vCPUs (Intel Xeon), summing to 2.6 min.", "Gaussian-process model of a hybrid's correction to the bands, 3 runs: 1 s each on 4 vCPUs (AMD EPYC), summing to 3 s.", "HSE06+SOC single point with band energies, 2 runs (12 atoms, 30 k-points, light settings): 1.8 min (bands at 18 k-points) and 1.8 min (bands at 12 k-points) on 16 vCPUs (Intel Xeon).", "BoltzTraP2, band interpolation and Boltzmann transport (12 atoms, 3 bands, 426 irreducible k-points): 7 s on 4 vCPUs (AMD EPYC).", "BoltzTraP2, band interpolation and search for valleys (12 atoms, 3 bands, 426 irreducible k-points): 5 s on 4 vCPUs (AMD EPYC).", "Together these used 1.7 vCPU-hours."]}}